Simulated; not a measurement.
{"formula": "P2Te2O9", "space_group": "Cc", "property": "point defect", "of": {"defect": "Cl on O's site", "site": ["O", "4a", 0.4754, 0.1082, 0.3872]}, "method": {"name": "r²SCAN supercell at one k-point, searched from several starting structures in PBEsol, corrected for its size, and set against HSE06's band edges", "program": "VASP 6.6.1, with our DFT code for the band edges and the permittivity, and pydefect 0.10.1 for the correction", "known_error": "Twenty donors' levels were 0.15 eV from measured ones on average, but the seven deeper than 0.1 eV were 0.4 off and the worst 1.4; formation energies were 0.5 eV off for Schottky and Frenkel pairs, nearly all in halides, and a like calculation of neutral oxygen vacancies was 0.8 eV off."}, "notes": ["The band edges are HSE06's, by our DFT code, 5.1 eV apart. Aligned by the mean electrostatic potential, HSE06's valence-band top lies 0.60 eV below r²SCAN's, and its conduction-band bottom 0.32 eV above r²SCAN's, whose gap is 4.15 eV with the supercell's settings. These values leave out spin–orbit coupling, which narrows the ground state's gap by 0.14 eV. Unless it is said below, a deep level stays put while those edges move, so its depth changes by that edge's shift.", "Only the nearest neighbours are listed, so longer bonds may be left out.", "The remaining notes are on the crystal's structure and ground state.", "The gap in r²SCAN is typically 20 to 30% too narrow, by our tests.", "With spin–orbit coupling a gap in r²SCAN is usually too narrow, so it needn't be nearer the real one than the gap without."], "caution": "Some of these results are doubtful; see the notes after them.", "structure": {"cell": {"a": 5.373, "b": 13.675, "c": 9.606, "beta": 103.4}, "sites": [["P", "4a", 0, 0.0971, 0], ["P", "4a", 0.0588, 0.1832, 0.5913], ["Te", "4a", 0.0252, 0.4697, 0.0574], ["Te", "4a", 0.256, 0.2104, 0.2947], ["O", "4a", 0.0051, 0.2039, 0.9519], ["O", "4a", 0.0103, 0.1909, 0.4268], ["O", "4a", 0.0411, 0.2831, 0.6618], ["O", "4a", 0.0736, 0.0934, 0.1651], ["O", "4a", 0.1932, 0.0352, 0.9415], ["O", "4a", 0.2297, 0.4455, 0.4416], ["O", "4a", 0.3296, 0.1407, 0.6469], ["O", "4a", 0.3566, 0.3842, 0.1314], ["O", "4a", 0.4754, 0.1082, 0.3872]], "relaxed_in": "r²SCAN", "starting_structure": "a measured one from the Crystallography Open Database"}, "values": {"stable_charges": null, "transition_levels": null, "formation_energy_with_fermi_level_at_valence_band_top_eV": null, "formation_energy_with_fermi_level_in_mid_gap_eV": null}, "ground_state": {"method": "r²SCAN", "program": "our DFT code", "energy_above_hull_meV_per_atom": 0, "magnetic_order": "none"}, "notes_on_the_results": {"notes": ["Charges from +1 to −3 were calculated, in a supercell of 78 atoms whose images lie 10.6 Å apart. There, at one mean-value k-point, away from Γ, VASP relaxed 20 defect structures with PBEsol, and then, with r²SCAN, the best at each charge that the defect held. A relaxation stops, often at its first step in the second functional, once it is predicted to gain under 4 meV more in the first or 8 meV in the second, and that gain is counted. One that runs out of steps may have up to 50 meV left. The size correction (after Kumagai and Oba) uses a static permittivity of 12.9 to 19.0 by axis. Of three sites it is on the one that is lowest at a charge of +1, by 0.06 and 0.49 eV in PBEsol. Its other charges were started only there, and on another site its levels may differ. Of the nine sites that O has, only three were calculated.", "The defect's levels aren't settled, since at a charge of −3 the whole cell rearranged. Started from the same rearrangement, the perfect supercell gains nothing that matters in PBEsol, so the rearrangement is the defect's own, and reaches too far for this cell.", "The study goes on without counting those runs of the defect, so none of the numbers below is settled. As the Fermi level rises through the gap, the defect's charge goes from +1 to 0, then −1, then −2, then −3. (+1/0) lies 3.03 eV above the valence-band top and 2.04 eV below the conduction-band bottom. (0/−1) lies 3.31 eV above the valence-band top and 1.76 eV below the conduction-band bottom. (−1/−2) lies 3.46 eV above the valence-band top and 1.61 eV below the conduction-band bottom. (−2/−3) lies 4.25 eV above the valence-band top and 0.82 eV below the conduction-band bottom. A missing state could only deepen the donor level.", "At a charge of +1, it has 2 Te at 2.47 to 2.50 Å and 7 O at 2.61 to 2.89 Å, where O had 2 Te at 1.91 Å and 7 O at 2.60 to 3.03 Å, and lies 0.5 Å off the site. At a charge of 0, with one unpaired electron and 64% of the atoms' spin on one Te, it has 2 Te at 2.30 to 2.80 Å and 2 O at 2.63 to 2.73 Å, where O had 2 Te at 1.91 Å and 2 O at 2.60 to 2.72 Å, and lies 0.6 Å off the site. At a charge of −1, it has 2 Te at 2.49 to 2.75 Å and 4 O at 2.64 to 2.86 Å, where O had 2 Te at 1.91 Å and 2 O at 2.60 to 2.72 Å (of which 1 Te is now 3.18 Å away), and lies 1.7 Å off the site. At a charge of −2, with one unpaired electron and 85% of the atoms' spin on two Te, it has 1 Te at 2.39 Å and 4 O at 2.73 to 2.87 Å, where O had 2 Te at 1.91 Å and 3 O at 2.60 to 3.03 Å (of which 2 Te are now 3.05 to 3.17 Å away), and lies 1.9 Å off the site. At a charge of −3, it has 1 Te at 2.31 Å and 2 O at 2.78 Å, where O had 2 Te at 1.91 Å and 2 O at 2.60 to 2.72 Å (of which 2 Te are now 3.14 to 3.20 Å away), and lies 1.9 Å off the site.", "Formation energy, not settled: 2.05 eV with the Fermi level in mid-gap (−0.48 eV at the valence-band top and −1.65 eV at the conduction-band bottom), under the conditions of growth that favour the defect most, with chemical potentials, counted from the elements at 0 K, of −1.20 eV for Cl and −1.87 eV for O, in equilibrium with Cl₂ gas at 1000 K and 1 bar, elemental Te and solid P₂TeO₇ from our own calculations. Where the energy is below zero, the defect would form until it had moved the Fermi level.", "At a charge of 0 the defect can capture a hole from the valence-band top, which frees 3.03 eV. Its luminescence isn't settled, since its levels aren't, so these numbers are only for information. The atoms then move, by 3.7 amu^½ Å in mass-weighted distance, and give 1.26 eV to phonons, so the emission peaks at 1.77 eV. Of that relaxation, 0.39 eV is the correction for the cell's size, mostly for the ions' polarisation beyond it. The motion and its forces are only those within the cell. By the forces that set off that motion, the phonons' mean energy is 62 meV, and so the Huang–Rhys factor is 20. That makes the band 0.66 eV wide at half its height in the cold, and 0.72 eV at 300 K. The two states' parabolas cross 0.62 eV up, which is the classical barrier to capture without light. Any error in HSE06's gap passes into these energies.", "At a charge of −3 at least one starting structure didn't settle, or rearranged the whole cell, and is left out.", "These further numbers aren't settled. Another state at a charge of −3 isn't counted, since the whole cell rearranged. If it is counted, then by r²SCAN's own states, at +1, 0, −1, −2 and −3, the uncounted state at a charge of −3 misses being stable by 0.11 eV."]}, "run_times": {"this_property": ["Our DFT code, r²SCAN single point (26 atoms, 30 k-points): 17 s on 4 vCPUs (AMD EPYC).", "Our DFT code, HSE06 single point with band energies (26 atoms, 20 k-points, bands at 2 k-points): 90 s on 16 vCPUs (AMD EPYC).", "Our DFT code, r²SCAN single point with band energies (26 atoms, 75 k-points, bands at 4 k-points): 15 s on 16 vCPUs (AMD EPYC).", "Our DFT code, r²SCAN DFPT Γ-point phonons, permittivity and Born charges with their ground state (26 atoms, 30 k-points, further k-points of its own for the field's response): 74 s on 16 vCPUs (AMD EPYC).", "pydefect, finite-size charge corrections, 24 runs: 2 to 3 s each on 4 vCPUs, summing to 51 s.", "Its runs, timed or not, include those on the perfect crystal, and any on an element, but not those behind its hull of competing phases."]}}